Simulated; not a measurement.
{"formula": "Eu", "space_group": "P6_3/mmc", "property": "relaxed structure and formation energy", "method": {"name": "r²SCAN", "program": "dft", "known_error": "On elements in our tests, it missed measured volumes by 1.5% on average. Its competing phases and elements may have used one too. Put on one zero, their energies agreed within 0.13 meV per atom in nine of ten, but about one magnetic run in fifty ended in another state."}, "notes": ["A learned potential took the relaxation's first steps, and DFT finished it. No distortion of lower symmetry was looked for, except any that an order of spins or orbitals brings, so the crystal may be unstable against one.", "The hull is built from a list of measured and predicted phases of these elements, in the same method. Most of those were relaxed by a learned potential and then loosely by DFT, which in a few left the potential's cell as it was.", "The states at the Fermi level are averaged over about 0.1 eV.", "The relaxed crystal is itself among the listed phases, one from the Materials Project.", "r²SCAN puts Eu's filled 4f levels too high, which narrows the gap of a compound of divalent Eu or closes it, and its volume can be 5% too small.", "r²SCAN can choose the wrong magnetic order in a metal."], "caution": "Some of these results are doubtful; see the notes after them.", "values": {"formation_energy_eV_per_atom": 0.007, "energy_above_hull_meV_per_atom": 7, "cohesive_energy_eV_per_atom": 2.17, "band_gap_eV": 0.0, "states_at_fermi_level_per_eV_per_atom": 1.59, "unenhanced_sommerfeld_coefficient_mJ_per_K2_per_mol_of_atoms": 3.76, "density_g_per_cm3": 5.91, "volume_Å3_per_atom": 42.69, "magnetic_order": "antiferromagnetic", "kind_of_order_is_decided_in_this_method": true, "net_moment_μB_per_formula_unit": 0.0, "dimensions_of_bonding": 3, "is_polar": false, "nearest_neighbours_Å": {"Eu–Eu": 3.9}, "neighbours": {"Eu": "12 Eu (6 at 3.90 and 6 at 3.94 Å) [anticuboctahedron]"}}, "measured": ["Measured on Eu (Im-3m): Sommerfeld coefficient 5.82 mJ/(K²·mol of atoms).", "Measured on Eu (Im-3m): Sommerfeld coefficient 5.8 mJ/(K²·mol of atoms) (low-temperature specific heat).", "Measured on Eu (Im-3m): Sommerfeld coefficient 6 mJ/(K²·mol of atoms).", "Measured on Eu (phase not stated): band gap 0 eV (metallic, no gap).", "Measured on Eu (Im-3m): cohesive energy 175.3 kJ/mol (atomisation enthalpy).", "Measured on Eu (Im-3m): cohesive energy 42.4 kcal/mol.", "Measured on Eu (Im-3m): cohesive energy 175.3 kJ/mol (heat of sublimation at 298 K).", "Measured on Eu (bcc, Im-3m): density 5244 kg/m³ (297 K).", "Measured on Eu (cubic, Im-3m): density 5.24 g/cm³.", "Measured on Eu (bcc, Im-3m): density 5.25 g/cm³.", "Measured on Eu (Im-3m): volume 48.86 Å³/atom (diffraction)."], "structure": {"cell": {"a": 3.942, "c": 6.344}, "sites": [["Eu", "2c", "1/3", "2/3", 0.25]], "relaxed_in": "r²SCAN", "before_relaxation": {"source": "a calculated one from the Materials Project", "space_group": "P6_3/mmc", "cell": {"a": 4.006, "c": 6.341}, "sites": [["Eu", "2c", "1/3", "2/3", 0.25]]}}, "notes_on_the_results": {"notes": ["The formation energy is relative to distorted bcc Eu (antiferromagnetic in r²SCAN).", "Another structure of this formula, one from the Materials Project in space group Cmcm, is level with the crystal, and has nearly the same volume.", "In its magnetic order, a distortion shifts atoms by up to 0.08 Å, which is averaged out in the structure that is given."]}, "run_times": {"relaxation_and_ground_state": ["r²SCAN single point, 10 runs (spin-polarised): from 8 s (2 atoms, 144 k-points) to 23 s (4 atoms, 378 k-points, light settings) on 4 vCPUs (AMD EPYC), summing to 2.3 min.", "r²SCAN single point (4 atoms, 576 k-points, spin-polarised, light settings): 12 s on 16 vCPUs (AMD EPYC).", "r²SCAN relaxation (2 atoms, 1,352 k-points, spin-polarised, 5 steps): 23 s on 4 vCPUs (AMD EPYC).", "r²SCAN relaxation, 4 runs (spin-polarised): from 9 s (4 atoms, 300 k-points, 7 steps) to 30 s (4 atoms, 1,734 k-points, 3 steps) on 16 vCPUs (AMD EPYC), summing to 75 s.", "r²SCAN single point with band energies (4 atoms, 1,734 k-points, bands at 206 k-points, spin-polarised): 28 s on 16 vCPUs (AMD EPYC).", "Together these used 41 vCPU-minutes."]}}